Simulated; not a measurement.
{"formula": "SrZnUO5", "space_group": "C2/c", "property": "orbital make-up of the electronic states", "method": {"name": "r²SCAN, with Löwdin's projections of the states", "program": "our DFT code", "known_error": "In our tests on 61 crystals, our DFT code and VASP agreed within 0.05 eV on a centre and 1 point on a share nine times in ten, but another choice of orbitals often changes a share by 10 to 60% of itself, and typically moves a centre by 0.1 eV, or by 0.3 for an early metal's d and 0.7 for a metal's p."}, "notes": ["Our DFT code projects the states on free atoms' orbitals, made orthogonal by Löwdin's method, and our own script averages over energy, so counts and shares are approximate.", "A shell's centre is the mean energy of the middle 80% of its filled states, over all its element's atoms, and its marks are the means around their 10% and 90% points. Its count includes its share of the bonds, so a formally empty shell has one too.", "What a shell has below the lowest energy that is counted, as in the 2s bands of N, O and F, is left out, so its count can be short.", "In our tests against measurement (in arXiv:1505.05245 and arXiv:2007.11150), r²SCAN put the d states of Zn and Cd 1.6 to 3.2 eV too high.", "Energies are from the valence-band top, and states are counted down to −12 eV, or −17 for Zn 3d. A shell may have gaps between its marks, so its centre is a mean and needn't be a level. Weight in a distant band can pull a mark far out, and the centre too.", "In reality the 5f states of U are much changed by spin–orbit coupling and by correlation, which are left out, so their figures are only a rough guide.", "The shares of the highest filled and the lowest empty state are means over any states that are degenerate with them. Those within 0.3 eV can differ, since a flatter band nearby can outweigh that state.", "The rest of the states lies in shells that aren't named, such as most elements' outer s, or in no orbital, as between the atoms. Most metals' empty p shells aren't projected on, so their neighbours' counts and shares take in part of that weight.", "The empty d shell of Sr is projected on for the shares, and not for the counts.", "The d shells of Sr and U are wide enough to take in part of the neighbours' states, so their weight in the filled states can be too high.", "The remaining notes are on the crystal's structure and ground state.", "Where empty 5f levels set the gap, that in r²SCAN can be far narrower than a hybrid functional's, and we haven't tested it against measurement.", "With spin–orbit coupling a gap in r²SCAN is usually too narrow, so it needn't be nearer the real one than the gap without."], "values": {"filled_shells": {"Zn 3d": {"electrons_per_atom": 9.9, "centre_eV": -4.6, "lower_mark_eV": -5.3, "upper_mark_eV": -2.0}, "U 6d": {"electrons_per_atom": 1.7, "centre_eV": -3.43, "lower_mark_eV": -5.0, "upper_mark_eV": -2.0}, "U 5f": {"electrons_per_atom": 2.4, "centre_eV": -2.02, "lower_mark_eV": -3.5, "upper_mark_eV": -0.7}, "O 2p": {"electrons_per_atom": 4.8, "centre_eV": -2.27, "lower_mark_eV": -4.5, "upper_mark_eV": -0.7}}, "shares_within_0.3_eV_of_the_valence_band_top_percent": {"O 2p": 73, "U 5f": 11, "Zn 3d": 8, "Sr 4d": 1, "the rest": 8}, "shares_within_0.3_eV_of_the_conduction_band_bottom_percent": {"U 5f": 99}, "shares_of_the_highest_filled_state_percent": {"O 2p": 73, "U 5f": 11, "Zn 3d": 7, "the rest": 8}, "shares_of_the_lowest_empty_state_percent": {"U 5f": 99, "Sr 4d": 1}}, "structure": {"cell": {"a": 7.101, "b": 9.623, "c": 7.966, "beta": 114.67}, "sites": [["Sr", "4e", 0, 0.3319, 0.25], ["Zn", "4e", 0, 0.6888, 0.25], ["U", "4a", 0, 0, 0], ["O", "4e", 0, 0.0767, 0.25], ["O", "8f", 0.1, 0.2001, 0.6006], ["O", "8f", 0.1978, 0.4487, 0.9111]], "relaxed_in": "r²SCAN", "starting_structure": "a calculated one from the Alexandria database"}, "ground_state": {"method": "r²SCAN", "program": "our DFT code", "energy_above_hull_meV_per_atom": 65, "magnetic_order": "none"}, "run_times": {"this_property": ["Our DFT code, r²SCAN single point with density of states, 2 runs (16 atoms, 100 k-points, 968-point k-mesh for the density of states): 67 to 72 s each on 16 vCPUs (Intel Xeon).", "Of these, the runs added for the analysis of the shells (methods run: r²SCAN) used 19 vCPU-minutes.", "Of these, the runs added for the analysis of the band edges (methods run: r²SCAN) used 18 vCPU-minutes.", "A calculation may also rest on runs that weren't added for it."]}}